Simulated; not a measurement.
{"formula": "Ba3P6O6N8", "space_group": "P-3", "property": "point defect", "of": {"defect": "C on O's site"}, "method": {"name": "HSE06 supercell at one k-point, with the atoms held where r²SCAN left them after a search in PBEsol, and corrected for its size", "program": "VASP 6.6.1, with our DFT code for the band gap and the permittivities, and pydefect 0.10.1 for the correction"}, "notes": ["Charges from +4 to −2 were calculated, in a supercell of 69 atoms whose images lie 9.8 Å apart. There, at one mean-value k-point, away from Γ, VASP relaxed 23 defect structures with PBEsol, and then, with r²SCAN, the best at each charge that the defect held. A relaxation stops, often at its first step in the second functional, once it is predicted to gain under 4 meV more in the first or 8 meV in the second, and that gain is counted. One that runs out of steps may have up to 50 meV left. The size correction (after Kumagai and Oba) uses a static permittivity of 9.9 to 11.0 by axis.", "The remaining notes are on the crystal's structure and ground state.", "The gap in r²SCAN is typically 20 to 30% too narrow, by our tests."], "caution": "Some of these results are doubtful; see the notes after them.", "values": {"host_band_gap_eV": 6.03, "stable_charges": [4, 3, 2, 1, 0, -1, -2], "further_charges_may_be_stable": true, "transition_levels": [{"charges": "+4/+3", "above_valence_band_eV": 0.02, "below_conduction_band_eV": 6.0}, {"charges": "+3/+2", "above_valence_band_eV": 0.29, "below_conduction_band_eV": 5.73}, {"charges": "+2/+1", "above_valence_band_eV": 0.87, "below_conduction_band_eV": 5.16}, {"charges": "+1/0", "above_valence_band_eV": 1.52, "below_conduction_band_eV": 4.5}, {"charges": "0/-1", "above_valence_band_eV": 2.74, "below_conduction_band_eV": 3.29}, {"charges": "-1/-2", "above_valence_band_eV": 3.56, "below_conduction_band_eV": 2.46}]}, "structure": {"cell": {"a": 7.419, "c": 6.333}, "sites": [["Ba", "1a", 0, 0, 0], ["Ba", "2d", "1/3", "2/3", 0.1146], ["P", "6g", 0.1763, 0.4002, 0.6027], ["O", "6g", 0.0772, 0.3679, 0.8211], ["N", "2d", "1/3", "2/3", 0.5724], ["N", "6g", 0.0229, 0.3283, 0.4019]], "relaxed_in": "r²SCAN", "starting_structure": "a measured one from the Crystallography Open Database"}, "ground_state": {"method": "r²SCAN", "program": "our DFT code", "energy_above_hull_meV_per_atom": 0, "magnetic_order": "none"}, "notes_on_the_results": {"notes": ["VASP then ran HSE06 on seven of the defect's structures and on the perfect cell, with the atoms held. Those are the states that were stable in r²SCAN or might become so, and the hybrid hasn't tested any other charge. The valence-band top is the perfect cell's highest level, moved by r²SCAN's step from its k-point to the true top, and the gap of 6.0 eV is HSE06's by our DFT code.", "As the Fermi level rises through the gap, the defect's charge goes from +4 to +3, then +2, then +1, then 0, then −1, then −2. (+4/+3) lies 0.02 eV above the valence-band top and 6.00 eV below the conduction-band bottom. (+3/+2) lies 0.29 eV above the valence-band top and 5.73 eV below the conduction-band bottom. (+2/+1) lies 0.87 eV above the valence-band top and 5.16 eV below the conduction-band bottom. (+1/0) lies 1.52 eV above the valence-band top and 4.50 eV below the conduction-band bottom. (0/−1) lies 2.74 eV above the valence-band top and 3.29 eV below the conduction-band bottom. (−1/−2) lies 3.56 eV above the valence-band top and 2.46 eV below the conduction-band bottom.", "Counting from the valence-band top, the study from r²SCAN's energies, in the same gap, has (+4/+3) at 0.06 eV; (+3/+2) at 0.24 eV; (+2/+1) at 0.76 eV; (+1/0) at 1.41 eV; (0/−1) at 2.75 eV; (−1/−2) at 3.61 eV.", "At a charge of −2, it has 1 P at 1.59 Å, where O had 1 P at 1.53 Å, and lies 0.3 Å off the site. At a charge of −1, with one unpaired electron and 72% of the atoms' spin on one C, it has 1 P at 1.66 Å, where O had 1 P at 1.53 Å. At a charge of 0, with two unpaired electrons and 75% of the atoms' spin on one C, it has 1 P at 1.73 Å, where O had 1 P at 1.53 Å. At a charge of +1, with one unpaired electron and 70% of the atoms' spin on one C, it has 1 N at 1.55 Å and 1 P at 1.78 Å, where O had 1 P at 1.53 Å, and lies 1.1 Å off the site. At a charge of +2, it has 1 N at 1.41 Å, where O had 1 P at 1.53 Å (of which 1 P is now 1.78 Å away), and lies 1.4 Å off the site.", "That near the valence-band top, and at so high a charge, (+4/+3) and (+3/+2) may not lie in the gap at all, given the error of the correction for the cell's size.", "No charge more positive than +4 was calculated, though it may reach one, so a level may be missing. Each charge's spin was chosen at a k-point that splits degenerate levels, and in PBEsol unless another came close there, so a higher one may be the true one. Only the nearest neighbours are listed, so longer bonds may be left out.", "In the study in r²SCAN, the last hole at a charge of +4 and +3 is bound hardly more deeply, if at all, than one that traps itself in the perfect crystal, which gains 0.23 eV with its self-interaction avoided. So it may belong or pass to the host, and those charges may not be stable. HSE06 often makes so wide a gap too narrow, by a few tenths of an eV or, in the widest, by over 2 eV, so levels may lie further from one edge or both than is given, and one just inside the true gap may be missed."], "on_the_method": {"known_error": "Only two deep acceptors' levels were checked, which were 0.06 and 0.13 eV deeper than measured."}}, "run_times": {"this_property": ["Our DFT code, r²SCAN single point (23 atoms, 36 k-points): 11 s on 4 vCPUs (AMD EPYC).", "Our DFT code, HSE06 single point with band energies (23 atoms, 18 k-points, bands at 2 k-points): 61 s on 16 vCPUs (AMD EPYC).", "Our DFT code, r²SCAN single point with band energies (23 atoms, 80 k-points, bands at 4 k-points): 15 s on 4 vCPUs (AMD EPYC).", "Our DFT code, r²SCAN DFPT Γ-point phonons, permittivity and Born charges with their ground state (23 atoms, 36 k-points, further k-points of its own for the field's response): 33 s on 16 vCPUs (AMD EPYC).", "pydefect, finite-size charge corrections, 30 runs: 2 to 3 s each on 4 vCPUs (AMD EPYC), summing to 83 s.", "Its runs, timed or not, include those on the perfect crystal, and the semilocal search for the defect's structures."]}}